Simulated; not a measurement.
{"material": "Ag₃Sb on 4H-SiC(0001)", "family": "contacts to silicon carbide", "design": {"semiconductor": "4H-SiC", "face": "(0001)", "contact": "Ag3Sb"}, "name": "Ag₃Sb on 4H-SiC(0001)", "semiconductor": "4H-SiC", "semiconductor_face": "(0001)", "contact": "Ag3Sb", "contact_structure": "relaxed from COD 1510041", "contact_space_group": "Pmmn", "spin": "none, so any magnetic order is left out", "terminating_element": null, "segregated_element": null, "method": "Periodic cells of alternating semiconductor and contact, each with two interfaces and its own orientation of the contact, which takes the strain. The learned potential PET-MAD chose each cell's endings and arrangement. Our DFT code then relaxed all but the semiconductor's middle in r²SCAN (PAW, 480 eV). A barrier joins r²SCAN's Fermi level to the bulk's HSE06 band edges through the electrostatic potential in that middle, with spin–orbit coupling in the valence edge. It is the named face's, and the interface energy is the mean of that face's and the opposite one's. The interface energy is against the bulk semiconductor and the strained contact, whose strain energy is the learned potential's, at the chemical potentials given, which are in the middle of any range that is left free, and against the pure element for any added atoms. That with no reservoir has each cell at the potentials that favour it least, of those that the two crystals allow. A relaxation has settled once its forces are under 0.12 eV/Å and the next step promises under 0.03 eV, or once they are under 0.35 eV/Å and two steps have gained under 0.03 eV.", "check_against_measurements": {"summary": "This method failed its comparison with measurements on such contacts. Against 8 published barriers of cleanly laid or reacted contacts on bare 6H-SiC, it was 0.39 eV off (root mean square), and 0.18 eV too high on average. Seven more, on oxygen-covered 3C-SiC, were 0.71 eV too low. Over all 15, the difference between two contacts was 0.51 eV off, which is worse than the 0.41 eV of predicting none, and had the right sign in only 12 of 23 pairs that differ by 0.2 eV or more. Most compounds, and interface energies, are unchecked. The calculated gaps are 0.11 to 0.14 eV under the measured ones in Hara's thesis (Kyoto University). So these values are this method's, and aren't known to be a real contact's.", "properties": {}}, "notes": ["on this polar face the barrier is rough, as the potential's slope in the semiconductor's middle is followed in a straight line to the face", "every interface is clean and at 0 K; the search lets the outer 3 to 4 Å of each crystal mix, which for a reactive metal can take up most or all of the contact, as that may be only 11 Å thick", "the search is short and can miss the lowest arrangement, and the barriers have no image lowering or band bending", "the k-mesh is shifted to leave out the zone's centre, so states at a band's very edge aren't sampled; a negative barrier means that the Fermi level lies in the band, and its size is rough", "VASP supplied the band edges' small steps from the k-mesh to the true extrema, and the spin–orbit shift", "the search could add or remove outer atoms, so the element that meets the contact needn't be the one that usually ends this face"], "electron_barrier_eV": 1.48, "hole_barrier_eV": 1.66, "hse06_band_gap_eV": 3.14, "interface_energy_J_per_m2": 1.84, "interface_energy_with_no_reservoir_J_per_m2": 1.84, "values_are": "means over the cells", "cells_without_a_result": 0, "barrier_standard_error_eV": 0.19, "barrier_standard_error_is": "from the 0.27 eV by which such a contact's cells usually scatter", "chemical_potentials_against_the_elements_eV": {"Si": -0.36, "C": -0.36, "Ag": 0.04, "Sb": 0.04}, "cells": [{"contact_face": "(100)", "contact_strains_percent": [2.6, 0.2], "area_angstrom2": 32.8, "formula": "C36Ag21Sb7Si36", "electron_barrier_eV": 1.63, "hole_barrier_eV": 1.51, "interface_energy_J_per_m2": 1.8, "rough_electron_barrier_at_the_opposite_face_eV": 2.86, "k_mesh": [6, 4, 1], "largest_force_eV_per_angstrom": 0.104, "relaxation_settled": true, "thickest_mixed_layer_angstrom": 0.0, "contact_atoms": 28, "contact_atoms_over_3.6_angstrom_from_the_semiconductors": 20, "structure_from_the_learned_potential": {"lattice_angstrom": [[0.0, 5.327, 0.0], [-6.152, 0.0, 0.0], [1.548, -0.894, 39.762]], "species": ["Ag", "Sb", "Ag", "Ag", "Ag", "Ag", "Ag", "Sb", "C", "C", "C", "C", "Si", "Si", "Si", "Si", "C", "C", "C", "C", "Si", "Si", "Si", "Si", "C", "C", "C", "C", "Si", "Si", "Si", "Si", "C", "C", "C", "C", "Si", "Si", "Si", "Si", "C", "C", "C", "C", "Si", "Si", "Si", "Si", "C", "C", "C", "C", "Si", "Si", "Si", "Si", "C", "C", "C", "C", "Si", "Si", "Si", "Si", "C", "C", "C", "C", "Si", "Si", "Si", "Si", "C", "C", "C", "C", "Si", "Si", "Si", "Si", "Sb", "Ag", "Ag", "Ag", "Ag", "Ag", "Ag", "Sb", "Ag", "Sb", "Ag", "Ag", "Ag", "Ag", "Ag", "Sb", "Ag", "Sb", "Ag", "Ag"], "cartesian_positions_angstrom": [[-3.087, 1.927, -14.934], [-0.013, 1.819, -14.904], [-4.662, 4.418, -14.904], [-1.509, 4.419, -14.904], [-6.152, 5.346, -12.567], [-1.555, 2.695, -12.568], [-4.609, 2.698, -12.568], [-3.088, 0.028, -12.519], [-0.003, 5.324, -10.354], [-4.615, 2.66, -10.352], [-1.543, 2.66, -10.353], [-3.08, 5.324, -10.343], [-6.155, 1.771, -9.83], [-1.513, 4.42, -9.803], [-4.645, 4.42, -9.801], [-3.079, 1.807, -9.796], [-1.543, 4.44, -7.87], [-4.612, 4.438, -7.869], [-3.078, 1.77, -7.867], [-6.152, 1.774, -7.87], [-6.153, 3.547, -7.262], [-1.535, 0.888, -7.261], [-4.618, 0.887, -7.261], [-3.076, 3.548, -7.259], [-6.151, 3.551, -5.347], [-1.538, 0.886, -5.346], [-3.076, 3.55, -5.345], [-4.614, 0.887, -5.345], [-4.614, 4.439, -4.738], [-6.152, 1.775, -4.738], [-1.538, 4.438, -4.738], [-3.076, 1.774, -4.737], [-4.614, 4.44, -2.836], [-6.152, 1.776, -2.836], [-1.538, 4.44, -2.836], [-3.076, 1.776, -2.836], [-3.076, 5.327, -2.205], [-4.614, 2.664, -2.205], [0.0, 0.0, -2.205], [-1.538, 2.664, -2.205], [-3.076, 5.327, -0.312], [-4.614, 2.664, -0.312], [0.0, 0.0, -0.312], [-1.538, 2.664, -0.312], [-4.614, 4.44, 0.312], [-6.152, 1.776, 0.312], [-1.538, 4.44, 0.312], [-3.076, 1.776, 0.312], [-4.614, 4.44, 2.199], [-6.152, 1.776, 2.199], [-1.538, 4.44, 2.199], [-3.076, 1.776, 2.199], [-6.152, 3.552, 2.83], [-1.538, 0.888, 2.83], [-3.076, 3.552, 2.83], [-4.614, 0.888, 2.83], [-6.152, 3.554, 4.728], [-1.537, 0.89, 4.728], [-3.075, 3.553, 4.728], [-4.613, 0.89, 4.727], [-4.613, 4.441, 5.349], [-6.151, 1.777, 5.349], [-1.538, 4.441, 5.351], [-3.076, 1.777, 5.349], [-6.149, 1.778, 7.241], [-3.076, 1.778, 7.241], [-4.613, 4.442, 7.24], [-1.537, 4.44, 7.247], [-3.079, 5.332, 7.868], [-6.147, 5.332, 7.868], [-1.537, 2.659, 7.87], [-4.612, 2.668, 7.875], [-4.614, 2.669, 9.764], [-3.081, 0.008, 9.773], [-6.148, 0.006, 9.774], [-1.538, 2.658, 9.775], [-1.538, 4.441, 10.336], [-4.613, 4.438, 10.43], [-3.084, 1.785, 10.436], [-6.143, 1.783, 10.436], [-1.543, 4.465, 12.958], [-6.132, 1.812, 12.943], [-3.108, 1.813, 12.944], [-4.616, 4.476, 12.944], [0.016, 3.536, 15.307], [-3.096, 3.535, 15.31], [-1.542, 0.996, 15.33], [-4.618, 0.969, 15.352], [-0.011, 1.872, 17.713], [-1.542, 4.434, 17.694], [-3.073, 1.875, 17.716], [-4.617, 4.442, 17.716], [-6.157, 3.558, 20.087], [-3.072, 3.556, 20.09], [-1.542, 0.97, 20.089], [-4.618, 0.968, 20.09], [0.005, 1.862, 22.446], [-1.542, 4.427, 22.529], [-3.089, 1.863, 22.45], [-4.617, 4.439, 22.446]]}, "structure_relaxed_in_r2scan": {"lattice_angstrom": [[0.0, 5.327, 0.0], [-6.152, 0.0, 0.0], [1.54, -0.907, 39.756]], "species": ["Ag", "Sb", "Ag", "Ag", "Ag", "Ag", "Ag", "Sb", "C", "C", "C", "C", "Si", "Si", "Si", "Si", "C", "C", "C", "C", "Si", "Si", "Si", "Si", "C", "C", "C", "C", "Si", "Si", "Si", "Si", "C", "C", "C", "C", "Si", "Si", "Si", "Si", "C", "C", "C", "C", "Si", "Si", "Si", "Si", "C", "C", "C", "C", "Si", "Si", "Si", "Si", "C", "C", "C", "C", "Si", "Si", "Si", "Si", "C", "C", "C", "C", "Si", "Si", "Si", "Si", "C", "C", "C", "C", "Si", "Si", "Si", "Si", "Sb", "Ag", "Ag", "Ag", "Ag", "Ag", "Ag", "Sb", "Ag", "Sb", "Ag", "Ag", "Ag", "Ag", "Ag", "Sb", "Ag", "Sb", "Ag", "Ag"], "cartesian_positions_angstrom": [[-3.08, 1.948, -14.905], [-0.004, 1.799, -14.869], [-4.64, 4.438, -14.911], [-1.52, 4.438, -14.911], [-6.154, 5.473, -12.53], [-1.511, 2.726, -12.547], [-4.648, 2.727, -12.547], [-3.078, -0.082, -12.504], [-0.002, 5.323, -10.327], [-4.618, 2.659, -10.339], [-1.537, 2.659, -10.338], [-3.078, 5.318, -10.338], [-6.153, 1.773, -9.792], [-1.518, 4.42, -9.777], [-4.637, 4.42, -9.777], [-3.077, 1.794, -9.798], [-1.541, 4.44, -7.87], [-4.613, 4.441, -7.87], [-3.077, 1.772, -7.877], [-6.153, 1.774, -7.871], [-6.152, 3.547, -7.25], [-1.535, 0.888, -7.252], [-4.618, 0.888, -7.252], [-3.077, 3.548, -7.252], [-6.152, 3.548, -5.348], [-1.54, 0.885, -5.347], [-3.076, 3.547, -5.349], [-4.613, 0.885, -5.347], [-4.614, 4.438, -4.732], [-6.152, 1.773, -4.731], [-1.539, 4.438, -4.732], [-3.076, 1.774, -4.73], [-4.614, 4.44, -2.836], [-6.152, 1.776, -2.836], [-1.538, 4.44, -2.836], [-3.076, 1.776, -2.836], [-3.076, 5.327, -2.205], [-4.614, 2.664, -2.205], [0.0, 0.0, -2.205], [-1.538, 2.664, -2.205], [-3.076, 5.327, -0.312], [-4.614, 2.664, -0.312], [0.0, 0.0, -0.312], [-1.538, 2.664, -0.312], [-4.614, 4.44, 0.312], [-6.152, 1.776, 0.312], [-1.538, 4.44, 0.312], [-3.076, 1.776, 0.312], [-4.614, 4.44, 2.199], [-6.152, 1.776, 2.199], [-1.538, 4.44, 2.199], [-3.076, 1.776, 2.199], [-6.152, 3.552, 2.83], [-1.538, 0.888, 2.83], [-3.076, 3.552, 2.83], [-4.614, 0.888, 2.83], [-6.152, 3.543, 4.73], [-1.538, 0.879, 4.73], [-3.076, 3.544, 4.73], [-4.614, 0.881, 4.73], [-4.614, 4.434, 5.347], [-6.153, 1.768, 5.35], [-1.538, 4.43, 5.35], [-3.075, 1.768, 5.35], [-6.153, 1.766, 7.246], [-3.075, 1.766, 7.246], [-4.614, 4.433, 7.24], [-1.538, 4.426, 7.246], [-3.077, 5.319, 7.871], [-6.151, 5.318, 7.87], [-1.538, 2.649, 7.882], [-4.614, 2.658, 7.869], [-4.614, 2.659, 9.758], [-3.078, -0.005, 9.78], [-6.15, -0.006, 9.78], [-1.538, 2.648, 9.803], [-1.538, 4.435, 10.334], [-4.614, 4.42, 10.414], [-3.097, 1.772, 10.438], [-6.132, 1.771, 10.438], [-1.54, 4.589, 12.978], [-6.088, 1.844, 12.921], [-3.143, 1.845, 12.921], [-4.616, 4.501, 12.907], [-0.015, 3.581, 15.301], [-3.066, 3.581, 15.301], [-1.54, 1.062, 15.355], [-4.616, 0.964, 15.315], [0.03, 1.913, 17.703], [-1.54, 4.524, 17.724], [-3.111, 1.913, 17.703], [-4.616, 4.469, 17.69], [-6.176, 3.566, 20.093], [-3.056, 3.566, 20.093], [-1.54, 1.011, 20.08], [-4.616, 0.939, 20.099], [0.022, 1.879, 22.453], [-1.54, 4.518, 22.55], [-3.102, 1.879, 22.454], [-4.616, 4.438, 22.454]]}}, {"contact_face": "(010)", "contact_strains_percent": [0.2, -5.5], "area_angstrom2": 49.2, "formula": "C54Ag34Sb13Si54", "electron_barrier_eV": 1.33, "hole_barrier_eV": 1.81, "interface_energy_J_per_m2": 1.89, "rough_electron_barrier_at_the_opposite_face_eV": 2.71, "k_mesh": [6, 4, 1], "largest_force_eV_per_angstrom": 0.086, "relaxation_settled": true, "thickest_mixed_layer_angstrom": 0.0, "contact_atoms": 47, "contact_atoms_over_3.6_angstrom_from_the_semiconductors": 35, "structure_from_the_learned_potential": {"lattice_angstrom": [[0.0, 5.327, 0.0], [-9.227, 0.0, 0.0], [0.964, -0.389, 42.399]], "species": ["Ag", "Ag", "Ag", "Ag", "Ag", "Sb", "Ag", "Sb", "Ag", "Ag", "C", "C", "C", "C", "C", "C", "Si", "Si", "Si", "Si", "Si", "Si", "C", "C", "C", "C", "C", "C", "Si", "Si", "Si", "Si", "Si", "Si", "C", "C", "C", "C", "C", "C", "Si", "Si", "Si", "Si", "Si", "Si", "C", "C", "C", "C", "C", "C", "Si", "Si", "Si", "Si", "Si", "Si", "C", "C", "C", "C", "C", "C", "Si", "Si", "Si", "Si", "Si", "Si", "C", "C", "C", "C", "C", "C", "Si", "Si", "Si", "Si", "Si", "Si", "C", "C", "C", "C", "C", "C", "Si", "Si", "Si", "Si", "Si", "Si", "C", "C", "C", "C", "C", "C", "Si", "Si", "Si", "Si", "Si", "Si", "C", "C", "C", "C", "C", "C", "Si", "Si", "Si", "Si", "Si", "Si", "Ag", "Sb", "Ag", "Ag", "Sb", "Sb", "Ag", "Ag", "Ag", "Sb", "Sb", "Ag", "Ag", "Ag", "Ag", "Ag", "Ag", "Ag", "Ag", "Sb", "Sb", "Ag", "Ag", "Ag", "Ag", "Sb", "Sb", "Ag", "Ag", "Ag", "Ag", "Ag", "Ag", "Ag", "Ag", "Sb", "Sb"], "cartesian_positions_angstrom": [[-5.435, 0.582, -15.084], [-3.28, 4.045, -14.877], [-1.154, 0.637, -14.891], [-7.855, 4.387, -14.772], [-1.56, 2.728, -12.647], [-4.676, 2.658, -12.551], [-3.028, 0.14, -12.563], [-7.711, 2.514, -12.544], [-6.181, 5.276, -12.536], [-0.001, -0.025, -12.504], [-1.54, 2.665, -10.385], [-4.621, 2.661, -10.364], [-7.691, 2.658, -10.361], [-3.079, -0.0, -10.348], [-9.229, 5.32, -10.319], [-6.155, -0.009, -10.325], [-1.544, 4.434, -9.828], [-3.051, 1.76, -9.817], [-0.033, 1.759, -9.805], [-4.611, 4.463, -9.801], [-7.695, 4.457, -9.792], [-6.155, 1.744, -9.777], [-3.079, 1.778, -7.88], [-1.541, 4.434, -7.871], [-9.229, 1.779, -7.875], [-6.152, 1.778, -7.869], [-4.613, 4.432, -7.869], [-7.69, 4.43, -7.864], [-1.541, 0.882, -7.267], [-0.007, 3.551, -7.26], [-3.072, 3.55, -7.261], [-7.696, 0.884, -7.26], [-4.609, 0.883, -7.261], [-6.151, 3.553, -7.253], [-9.227, 3.551, -5.346], [-1.539, 0.887, -5.35], [-6.151, 3.551, -5.343], [-7.689, 0.889, -5.349], [-3.076, 3.55, -5.346], [-4.613, 0.888, -5.348], [-7.691, 4.44, -4.736], [-9.229, 1.775, -4.738], [-4.612, 4.439, -4.736], [-6.151, 1.775, -4.736], [-1.538, 4.438, -4.738], [-3.074, 1.776, -4.737], [-7.69, 4.44, -2.836], [-9.227, 1.776, -2.836], [-4.614, 4.44, -2.836], [-6.152, 1.776, -2.836], [-1.538, 4.44, -2.836], [-3.076, 1.776, -2.836], [-6.152, 5.327, -2.205], [-7.69, 2.664, -2.205], [-3.076, 5.327, -2.205], [-4.614, 2.664, -2.205], [0.0, 0.0, -2.205], [-1.538, 2.664, -2.205], [-6.152, 5.327, -0.312], [-7.69, 2.664, -0.312], [-3.076, 5.327, -0.312], [-4.614, 2.664, -0.312], [0.0, 0.0, -0.312], [-1.538, 2.664, -0.312], [-7.69, 4.44, 0.312], [-9.227, 1.776, 0.312], [-4.614, 4.44, 0.312], [-6.152, 1.776, 0.312], [-1.538, 4.44, 0.312], [-3.076, 1.776, 0.312], [-7.69, 4.44, 2.199], [-9.227, 1.776, 2.199], [-4.614, 4.44, 2.199], [-6.152, 1.776, 2.199], [-1.538, 4.44, 2.199], [-3.076, 1.776, 2.199], [-9.227, 3.552, 2.83], [-1.538, 0.888, 2.83], [-6.152, 3.552, 2.83], [-7.69, 0.888, 2.83], [-3.076, 3.552, 2.83], [-4.614, 0.888, 2.83], [-9.227, 3.553, 4.729], [-1.538, 0.889, 4.729], [-6.151, 3.553, 4.729], [-7.689, 0.89, 4.729], [-3.076, 3.553, 4.729], [-4.613, 0.89, 4.729], [-7.689, 4.441, 5.348], [-9.227, 1.777, 5.349], [-4.613, 4.442, 5.348], [-6.151, 1.777, 5.35], [-1.538, 4.441, 5.348], [-3.075, 1.777, 5.349], [-4.612, 4.442, 7.241], [-7.688, 4.441, 7.242], [-1.538, 4.441, 7.242], [-3.075, 1.777, 7.246], [-6.15, 1.777, 7.246], [-9.226, 1.777, 7.244], [-4.613, 2.67, 7.866], [-1.536, 2.668, 7.867], [-3.076, 5.326, 7.873], [-7.689, 2.668, 7.867], [-6.149, 5.326, 7.873], [-9.226, 5.326, 7.87], [-4.615, 2.676, 9.773], [-3.079, 5.328, 9.775], [-6.15, 5.327, 9.775], [-1.535, 2.669, 9.774], [-7.692, 2.669, 9.775], [-9.229, 5.323, 9.766], [-3.077, 1.784, 10.373], [-6.151, 1.782, 10.374], [-9.227, 1.768, 10.381], [-4.614, 4.444, 10.444], [-1.538, 4.445, 10.434], [-7.69, 4.445, 10.433], [-1.558, 4.406, 12.934], [-3.084, 1.663, 13.0], [-4.627, 4.311, 12.988], [-7.693, 4.402, 12.933], [-6.123, 1.646, 13.002], [-9.22, 1.775, 13.039], [-2.572, 3.292, 15.332], [-6.657, 3.29, 15.321], [-0.004, 4.89, 15.263], [-6.863, 0.498, 16.574], [-2.368, 0.503, 16.576], [-0.002, 2.332, 16.708], [-4.617, 2.23, 16.986], [-6.972, 3.31, 18.317], [-2.256, 3.314, 18.322], [-4.616, 4.887, 18.186], [0.002, 5.053, 18.174], [-6.904, 0.655, 19.618], [-2.319, 0.658, 19.61], [-4.615, 2.546, 19.969], [-0.0, 2.565, 19.907], [-4.616, 5.21, 21.293], [0.005, 5.217, 21.245], [-6.925, 3.552, 21.459], [-2.301, 3.555, 21.459], [-6.947, 0.854, 22.85], [-2.281, 0.851, 22.832], [-4.607, 2.749, 23.087], [-0.004, 2.756, 23.068], [-6.936, 3.71, 24.532], [-2.29, 3.73, 24.546], [-4.627, 5.409, 24.368], [0.017, 5.39, 24.436], [-6.949, 1.019, 26.006], [-2.282, 1.082, 25.84], [-4.666, 2.823, 26.11], [0.056, 2.846, 26.276]]}, "structure_relaxed_in_r2scan": {"lattice_angstrom": [[0.0, 5.327, 0.0], [-9.227, 0.0, 0.0], [1.013, -0.495, 42.385]], "species": ["Ag", "Ag", "Ag", "Ag", "Ag", "Sb", "Ag", "Sb", "Ag", "Ag", "C", "C", "C", "C", "C", "C", "Si", "Si", "Si", "Si", "Si", "Si", "C", "C", "C", "C", "C", "C", "Si", "Si", "Si", "Si", "Si", "Si", "C", "C", "C", "C", "C", "C", "Si", "Si", "Si", "Si", "Si", "Si", "C", "C", "C", "C", "C", "C", "Si", "Si", "Si", "Si", "Si", "Si", "C", "C", "C", "C", "C", "C", "Si", "Si", "Si", "Si", "Si", "Si", "C", "C", "C", "C", "C", "C", "Si", "Si", "Si", "Si", "Si", "Si", "C", "C", "C", "C", "C", "C", "Si", "Si", "Si", "Si", "Si", "Si", "C", "C", "C", "C", "C", "C", "Si", "Si", "Si", "Si", "Si", "Si", "C", "C", "C", "C", "C", "C", "Si", "Si", "Si", "Si", "Si", "Si", "Ag", "Sb", "Ag", "Ag", "Sb", "Sb", "Ag", "Ag", "Ag", "Sb", "Sb", "Ag", "Ag", "Ag", "Ag", "Ag", "Ag", "Ag", "Ag", "Sb", "Sb", "Ag", "Ag", "Ag", "Ag", "Sb", "Sb", "Ag", "Ag", "Ag", "Ag", "Ag", "Ag", "Ag", "Ag", "Sb", "Sb"], "cartesian_positions_angstrom": [[-5.488, 0.64, -15.064], [-3.362, 4.102, -14.89], [-1.186, 0.631, -14.864], [-7.868, 4.406, -14.798], [-1.546, 2.749, -12.63], [-4.612, 2.625, -12.526], [-3.035, 0.114, -12.547], [-7.688, 2.533, -12.514], [-6.211, 5.259, -12.525], [0.042, -0.017, -12.496], [-1.536, 2.665, -10.368], [-4.614, 2.658, -10.356], [-7.681, 2.654, -10.352], [-3.076, 0.001, -10.337], [-9.224, 5.322, -10.308], [-6.15, -0.011, -10.319], [-1.543, 4.44, -9.808], [-3.059, 1.761, -9.792], [-0.014, 1.765, -9.789], [-4.608, 4.453, -9.785], [-7.684, 4.447, -9.77], [-6.146, 1.748, -9.759], [-3.076, 1.776, -7.879], [-1.538, 4.432, -7.878], [-9.228, 1.775, -7.875], [-6.151, 1.773, -7.867], [-4.612, 4.43, -7.873], [-7.689, 4.428, -7.866], [-1.539, 0.881, -7.257], [-0.004, 3.549, -7.249], [-3.073, 3.548, -7.252], [-7.691, 0.879, -7.249], [-4.61, 0.88, -7.251], [-6.149, 3.548, -7.244], [-9.228, 3.548, -5.347], [-1.538, 0.885, -5.353], [-6.15, 3.548, -5.345], [-7.69, 0.884, -5.349], [-3.076, 3.548, -5.348], [-4.614, 0.885, -5.35], [-7.689, 4.436, -4.729], [-9.228, 1.774, -4.73], [-4.613, 4.437, -4.729], [-6.152, 1.773, -4.729], [-1.539, 4.437, -4.73], [-3.076, 1.773, -4.731], [-7.69, 4.44, -2.836], [-9.227, 1.776, -2.836], [-4.614, 4.44, -2.836], [-6.152, 1.776, -2.836], [-1.538, 4.44, -2.836], [-3.076, 1.776, -2.836], [-6.152, 5.327, -2.205], [-7.69, 2.664, -2.205], [-3.076, 5.327, -2.205], [-4.614, 2.664, -2.205], [0.0, 0.0, -2.205], [-1.538, 2.664, -2.205], [-6.152, 5.327, -0.312], [-7.69, 2.664, -0.312], [-3.076, 5.327, -0.312], [-4.614, 2.664, -0.312], [0.0, 0.0, -0.312], [-1.538, 2.664, -0.312], [-7.69, 4.44, 0.312], [-9.227, 1.776, 0.312], [-4.614, 4.44, 0.312], [-6.152, 1.776, 0.312], [-1.538, 4.44, 0.312], [-3.076, 1.776, 0.312], [-7.69, 4.44, 2.199], [-9.227, 1.776, 2.199], [-4.614, 4.44, 2.199], [-6.152, 1.776, 2.199], [-1.538, 4.44, 2.199], [-3.076, 1.776, 2.199], [-9.227, 3.552, 2.83], [-1.538, 0.888, 2.83], [-6.152, 3.552, 2.83], [-7.69, 0.888, 2.83], [-3.076, 3.552, 2.83], [-4.614, 0.888, 2.83], [-9.227, 3.554, 4.731], [-1.538, 0.89, 4.732], [-6.151, 3.554, 4.732], [-7.69, 0.89, 4.731], [-3.076, 3.554, 4.732], [-4.613, 0.891, 4.732], [-7.69, 4.442, 5.346], [-9.227, 1.779, 5.346], [-4.614, 4.443, 5.346], [-6.152, 1.779, 5.346], [-1.538, 4.443, 5.346], [-3.075, 1.779, 5.347], [-4.614, 4.446, 7.246], [-7.69, 4.444, 7.246], [-1.537, 4.445, 7.246], [-3.076, 1.78, 7.247], [-6.151, 1.781, 7.247], [-9.227, 1.782, 7.245], [-4.614, 2.672, 7.863], [-1.537, 2.672, 7.864], [-3.075, 5.33, 7.872], [-7.69, 2.671, 7.864], [-6.153, 5.33, 7.871], [-9.227, 5.334, 7.87], [-4.614, 2.679, 9.775], [-3.077, 5.336, 9.785], [-6.152, 5.335, 9.783], [-1.537, 2.682, 9.777], [-7.69, 2.68, 9.777], [-9.228, 5.341, 9.778], [-3.075, 1.789, 10.359], [-6.152, 1.788, 10.36], [-9.228, 1.789, 10.371], [-4.615, 4.454, 10.431], [-1.536, 4.46, 10.43], [-7.693, 4.458, 10.43], [-1.553, 4.458, 12.936], [-3.105, 1.693, 12.973], [-4.618, 4.352, 12.963], [-7.685, 4.453, 12.933], [-6.116, 1.662, 12.976], [-9.222, 1.876, 13.014], [-2.504, 3.256, 15.324], [-6.727, 3.249, 15.314], [-0.0, 4.896, 15.292], [-6.829, 0.471, 16.54], [-2.404, 0.477, 16.532], [-0.002, 2.273, 16.73], [-4.617, 2.251, 16.959], [-6.969, 3.34, 18.328], [-2.262, 3.348, 18.33], [-4.617, 4.884, 18.197], [0.002, 5.044, 18.183], [-6.917, 0.664, 19.641], [-2.315, 0.667, 19.622], [-4.617, 2.507, 19.944], [-0.004, 2.53, 19.866], [-4.615, 5.188, 21.322], [-0.0, 5.194, 21.277], [-6.935, 3.556, 21.418], [-2.295, 3.554, 21.423], [-6.96, 0.841, 22.865], [-2.274, 0.829, 22.855], [-4.606, 2.738, 23.058], [-0.005, 2.756, 23.077], [-6.943, 3.702, 24.541], [-2.282, 3.733, 24.562], [-4.63, 5.382, 24.361], [0.022, 5.379, 24.448], [-6.945, 0.976, 26.075], [-2.278, 1.054, 25.894], [-4.667, 2.768, 26.058], [0.047, 2.748, 26.314]]}}], "run_times": ["structure search with the learned potential PET-MAD, 2 runs (100 to 155 atoms): 574 to 600 s each on 16 vCPUs (AMD EPYC, Intel Xeon).", "r²SCAN relaxation in our DFT code, 2 runs (100 to 155 atoms): 103 to 209 s each on 16 vCPUs (AMD EPYC).", "r²SCAN single point in our DFT code (100 atoms): 195 s on 16 vCPUs (AMD EPYC).", "r²SCAN single point in our DFT code (155 atoms): 234 s on 16 vCPUs (AMD EPYC)."]}